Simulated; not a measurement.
{"formula": "C24H12F8I2N6O2", "space_group": "P-1", "property": "effective masses", "method": {"name": "r²SCAN+rVV10 without spin–orbit coupling or phonons, as the bare bands' conductivity masses, averaged over each edge's carriers at 300 K", "program": "The DFT code and BoltzTraP2 26.3.1"}, "notes": ["A carrier's mass is the harmonic mean over directions.", "The distance to the next band is the least at one k-point, among the states within 0.1 eV of the edge.", "A density-of-states mass gives the effective density of states at 300 K, and can lie under the conductivity mass where a band isn't parabolic.", "Spin–orbit coupling on its heavy atoms can change the masses markedly.", "Values are capped at 50 mₑ. A heavier mass is only rough, and the interpolation's noise can make it far too light.", "Coordinates of k are in the reciprocal axes of the conventional cell."], "caution": "The crystal's structure or ground state is in some doubt; see the notes after the results.", "values": {"electron_mass_mₑ": 3.8, "electron_masses_by_direction_mₑ": {"at 4° from a": 1.7, "at 12° from the normal to the ab plane": 4.9, "normal to the ac plane": "over 50"}, "electron_density_of_states_mass_mₑ": 4.5, "effective_density_of_conduction_states_at_300_K_per_cm3": 2.4e+20, "conduction_bottom_at": "zone-boundary point k = (0.5, 0, 0)", "distance_to_the_next_conduction_band_eV": 0.84, "hole_mass_mₑ": 20, "hole_masses_by_direction_mₑ": {"at 25° from [10−1]": 11, "at 24° from [101]": 26, "at 11° from b": 47}, "hole_density_of_states_mass_mₑ": 12, "effective_density_of_valence_states_at_300_K_per_cm3": 1.1e+21, "valence_top_at": "zone-boundary point k = (0.5, 0.5, 0)", "distance_to_the_next_valence_band_eV": 0.0}, "structure": {"cell": {"a": 5.617, "b": 10.1, "c": 11.442, "alpha": 77.43, "beta": 77.69, "gamma": 81.62}, "sites": [["C", "2i", 0.0034, 0.0864, 0.2749], ["C", "2i", 0.0432, 0.6181, 0.5884], ["C", "2i", 0.0824, 0.6025, 0.2757], ["C", "2i", 0.1285, 0.4633, 0.3221], ["C", "2i", 0.1336, 0.9962, 0.6269], ["C", "2i", 0.2304, 0.9457, 0.8562], ["C", "2i", 0.2535, 0.6748, 0.1904], ["C", "2i", 0.3295, 0.0531, 0.647], ["C", "2i", 0.361, 0.403, 0.2773], ["C", "2i", 0.3785, 0.0269, 0.7639], ["C", "2i", 0.4685, 0.5247, 0.8093], ["C", "2i", 0.481, 0.613, 0.1443], ["H", "2i", -0.016, 0.7253, 0.5561], ["H", "2i", 0.1584, 0.1306, 0.2877], ["H", "2i", 0.2597, 0.9255, 0.9493], ["H", "2i", 0.4355, 0.1184, 0.5721], ["H", "2i", 0.4513, 0.399, 0.5603], ["H", "2i", 0.474, 0.9295, 0.2155], ["O", "2i", 0.3958, 0.6591, 0.463], ["N", "2i", 0.0441, 0.8895, 0.8369], ["N", "2i", 0.0815, 0.0315, 0.5087], ["N", "2i", 0.2593, 0.5663, 0.5473], ["I", "2i", 0.2641, 0.2747, 0.9882], ["F", "2i", 0.1307, 0.3282, 0.6845], ["F", "2i", 0.1941, 0.8087, 0.1541], ["F", "2i", 0.2524, 0.5913, 0.8474], ["F", "2i", 0.4238, 0.2707, 0.3186]], "relaxed_in": "r²SCAN+rVV10", "starting_structure": "a measured one from the Crystallography Open Database"}, "ground_state": {"method": "r²SCAN+rVV10", "program": "dft", "energy_above_hull_meV_per_atom": 424, "magnetic_order": "none"}, "notes_on_the_results": {"notes": ["The conduction band comes within 0.02 eV of its bottom at the zone-boundary point k = (0.5, 0.5, 0) too.", "Electrons, whose edge lies at the zone-boundary point k = (0.5, 0, 0): 1.71 mₑ at 4° from a, 4.93 at 12° from the normal to the ab plane and 800 normal to the ac plane, with a harmonic mean of 3.81. Their band comes within 0.02 eV of that edge at the zone-boundary point k = (0.5, 0.5, 0), where the gap counts as direct. Their density-of-states mass, with all bands and valleys, is 4.48 mₑ. At the edge's own wavevector, the next band lies 0.85 eV higher. Among the states within 0.1 eV of the edge, that vertical distance falls to about 0.84 eV.", "The remaining notes are on the crystal's structure and ground state.", "In our tests on crystals of molecules, so narrow a gap in r²SCAN+rVV10 was typically 25 to 40% narrower than HSE06's, which may itself be too narrow."], "on_the_method": {"known_error": "We have no test on crystals of molecules or on bands as narrow as its electrons' and holes', whose masses depend strongly on the functional, and whose real carriers often hop as small polarons."}}, "run_times": {"this_property": ["r²SCAN+rVV10 single point with band energies, 5 runs (54 atoms, 16 k-points): from 15 s (bands at 50 k-points) to 70 s (bands at 320 k-points) on 16 vCPUs (AMD EPYC), summing to 3.5 min.", "BoltzTraP2, band interpolation and Boltzmann transport (54 atoms, 5 bands, 522 irreducible k-points): 4 s on 4 vCPUs (Intel Xeon).", "Together these used 57 vCPU-minutes."]}}